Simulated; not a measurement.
{"formula": "Sr4PSe2", "space_group": "Cmcm", "property": "magnetic ground state among collinear orders", "method": {"name": "r²SCAN+rVV10", "program": "dft", "known_error": "On insulators without a U in our tests, it told rightly whether a magnet has a net moment or is an antiferromagnet in 124 of 135, missed measured ordered moments by 0.4 μB on average, and gave an order to 9 of 22 that really have none. Its competing phases and elements may have used any of our builds. Put on one zero, their energies agreed within 0.13 meV per atom in nine of ten, but about one magnetic run in fifty ended in another state."}, "notes": ["The moments are spins alone, and a site's is that within a sphere whose radius is about 0.4 of its atom's shortest bond.", "A label such as Sr1 counts that element's sites, in the structure's order."], "caution": "Some of these results are doubtful; see the notes after them.", "values": {"magnetic_order": "antiferromagnetic", "kind_of_order_is_decided_in_this_method": true, "net_moment_μB_per_formula_unit": 0.0, "site_moments_μB": {"Sr1": [0.01, -0.01], "Sr2": [0.06, -0.06], "Sr3": [0.04, -0.04], "P": [0.01, -0.01], "Se": [0.01, -0.01]}, "list_of_orders": [{"order": "the ground state's order (spins opposed in all of the Sr2–Sr3 pairs at 4.14 Å, none of the Sr3–Sr3 pairs at 4.34 Å, all at 4.47 Å, all of the Sr2–Sr3 pairs at 6.15 Å, none of the Sr3–Sr3 pairs at 7.41 Å and all at 7.44 Å)", "energy_meV_per_magnetic_atom": -5.7}, {"order": "spins opposed in all of the Sr2–Sr3 pairs at 4.14 Å, none of the Sr3–Sr3 pairs at 4.34 Å, half at 4.47 Å, half of the Sr2–Sr3 pairs at 6.15 Å, half of the Sr3–Sr3 pairs at 7.41 Å and all at 7.44 Å", "energy_meV_per_magnetic_atom": -4.4}, {"order": "spins opposed in none of the Sr2–Sr3 pairs at 4.14 Å, none of the Sr3–Sr3 pairs at 4.34 Å, all at 4.47 Å, all of the Sr2–Sr3 pairs at 6.15 Å, all of the Sr3–Sr3 pairs at 7.41 Å and none at 7.44 Å", "energy_meV_per_magnetic_atom": -3.5}, {"order": "parallel spins", "energy_meV_per_magnetic_atom": 0}]}, "structure": {"cell": {"a": 4.337, "b": 14.225, "c": 14.653}, "sites": [["Sr", "4a", 0, 0, 0], ["Sr", "4c", 0, 0.4593, 0.25], ["Sr", "8f", 0, 0.2772, 0.6308], ["P", "4c", 0, 0.114, 0.25], ["Se", "8f", 0, 0.3646, 0.059]], "relaxed_in": "r²SCAN+rVV10", "starting_structure": "a calculated one from the Alexandria database"}, "ground_state": {"method": "r²SCAN+rVV10", "program": "dft", "energy_above_hull_meV_per_atom": 94}, "notes_on_the_results": {"notes": ["By their coarse meshes of k-points, the list's energies can be several meV off.", "Spins are parallel out to 3.49 Å, and opposed in all of the Sr2–Sr3 pairs at 4.14 Å and in none of the Sr2–Sr2 pairs at 4.34 Å. Each spin is spread over several atoms or lies between them. The spin density's absolute value adds up to 0.89 μB per formula unit, and the moments within atomic spheres, without their signs, to 0.17. The state that counts as parallel spins has a net moment of 0.99 μB per formula unit.", "This is the lowest state found from 21 collinear starts. The list's distances and energies, per magnetic atom, are from rougher runs with fewer k-points, on the structure relaxed from parallel spins. With the full k-points, and relaxed only where that promised a gain, this state lies 6.7 meV per magnetic atom below parallel spins. Relaxing this order promised next to no gain, so its structure is the one to which the parallel start relaxed. Most of the moment lies outside the spheres of the atoms that count as magnetic, so these energies aren't couplings between those atoms' spins. The list leaves out the starts that lost their opposed spins, or that were compared only on other k-points, and some higher states. In the list, the state at 0 is a metal. The atoms that count as magnetic here are 3/4 of the Sr."]}}